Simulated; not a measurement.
{"formula": "RuIrGaSi", "space_group": "F-43m", "property": "Mössbauer parameters", "of": {"nucleus": "99Ru"}, "method": {"name": "r²SCAN", "program": "dft", "known_error": "In our tests its isomer shifts missed 11 measured ones by 0.06 mm/s on average, of a range of 1.9."}, "notes": ["The parameters are for atoms at rest. Velocities are for the γ ray of 89.4 keV.", "The isomer shift is against Ru metal, from the density at the nucleus by a straight line that is fitted to the measured shifts of 11 sites. Four of those are complex ions, which we calculated in salts of our own choice.", "The values leave out spin–orbit coupling."], "values": {"sites": {"Ru": {"isomer_shift_mm_per_s": -0.61, "quadrupole_coupling_mm_per_s": 0}}}, "structure": {"cell": {"a": 5.941}, "sites": [["Ru", "4a", 0, 0, 0], ["Ir", "4b", 0.5, 0.5, 0.5], ["Ga", "4c", 0.25, 0.25, 0.25], ["Si", "4d", 0.75, 0.75, 0.75]], "relaxed_in": "r²SCAN", "starting_structure": "a calculated one from the Alexandria database"}, "ground_state": {"method": "r²SCAN", "program": "dft", "energy_above_hull_meV_per_atom": 74, "magnetic_order": "none"}, "notes_on_the_results": {"notes": ["By Löwdin's projections, Ru's d orbitals hold 7.59 electrons. These counts move charge from anions to cations, so they compare only between sites with like neighbours, and to about 0.03 electron."]}, "run_times": {"this_property": ["r²SCAN single point with electric field gradients, 2 runs (4 atoms): 10 s (20×20×20 k-mesh) and 18 s (27×27×27 k-mesh) on 4 vCPUs (AMD EPYC).", "r²SCAN single point (4 atoms, 16×16×16 k-mesh): 8 s on 4 vCPUs (AMD EPYC).", "Together these used 2.4 vCPU-minutes."]}}